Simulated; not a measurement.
{"formula": "CrMnB", "space_group": "C2/c", "property": "Bader charges", "method": {"name": "r²SCAN, with Bader's analysis of the density", "program": "our DFT code", "known_error": "In our tests on over 100 crystals, our DFT code's and VASP's mean charges of an element differed by 0.01 e in the median, and by about 0.3 e at most, in perchlorates, where our DFT code's match a calculation with all the electrons."}, "notes": ["A Bader charge is not an oxidation state: in a salt it's usually smaller, and in an alloy it also counts how the atoms share the space.", "Our own script averages the atoms' charges, and gives any maximum of the density on a bond between two like atoms of a non-metal or metalloid to those atoms.", "Electrons between the atoms, as in an electride, count as an atom's unless the density has a maximum there.", "The remaining notes are on the crystal's structure and ground state.", "r²SCAN puts the magnetic metals Cr, Fe and Co too low in energy beside many of their compounds, so one that has been made can seem unstable, most of all where that element is among its competing phases.", "r²SCAN can give a metal moments that are too large, or that the real one lacks, and can choose the wrong order."], "structure": {"cell": {"a": 7.338, "b": 4.199, "c": 8.213, "beta": 116.35}, "sites": [["Cr", "8f", 0.1696, 0.1248, 0.2547], ["Mn", "8f", 0.086, 0.384, 0.9156], ["B", "8f", 0.1117, 0.112, 0.5]], "relaxed_in": "r²SCAN", "starting_structure": "a calculated one from the Open Quantum Materials Database"}, "values": {"mean_charges_e": {"Cr": 0.62, "Mn": 0.34, "B": -0.96}, "mean_basin_volumes_Å3": {"Cr": 9.6, "Mn": 10.1, "B": 8.7}}, "ground_state": {"method": "r²SCAN", "program": "our DFT code", "energy_above_hull_meV_per_atom": 60, "magnetic_order": "antiferromagnetic"}, "notes_on_the_results": {"notes": ["The remaining notes are on the crystal's structure and ground state.", "The crystal's relaxation began in space group Fddd with 12 atoms in the primitive cell, and didn't keep that symmetry."]}, "run_times": {"this_property": ["Our DFT code, r²SCAN single point with Bader charges (12 atoms, 864 k-points, spin-polarised): 2.3 min on 16 vCPUs (AMD EPYC)."]}}